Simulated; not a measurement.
{"formula": "LaScNi2", "space_group": "R-3m", "property": "relaxed structure and formation energy", "method": {"name": "r²SCAN", "program": "dft", "known_error": "On alloys and other crystals with few anions or none in our tests, it missed measured formation enthalpies by 0.05 eV per atom and volumes by 1.5% on average. Its competing phases and elements may have used any of our builds. Put on one zero, their energies agreed within 0.13 meV per atom in nine of ten, but about one magnetic run in fifty ended in another state."}, "notes": ["A learned potential took the relaxation's first steps, and DFT finished it. No distortion of lower symmetry was looked for, except any that an order of spins or orbitals brings, so the crystal may be unstable against one.", "The hull is built from a list of measured and predicted phases of these elements, in the same method. Most of those were relaxed by a learned potential and then loosely by DFT, which in a few left the potential's cell as it was.", "In our tests the cohesive energies of 22 transition metals missed by 0.4 eV per atom on average, and a compound carries its elements' errors in proportion.", "The states at the Fermi level are averaged over about 0.1 eV.", "The formation energy is relative to double hcp La, hcp Sc (ferromagnetic in r²SCAN, unlike the real metal; the moments lower that metal by about 40 meV per Sc atom) and ferromagnetic fcc Ni.", "Our list of phases has no other structure of this formula, so none was compared."], "structure": {"cell": {"a": 4.418, "c": 14.252}, "sites": [["La", "3a", 0, 0, 0], ["Sc", "3b", 0, 0, 0.5], ["Ni", "6c", 0, 0, 0.2076]], "relaxed_in": "r²SCAN", "before_relaxation": {"source": "a calculated one from the Alexandria database", "space_group": "R-3m", "cell": {"a": 4.437, "c": 14.283}, "sites": [["La", "3a", 0, 0, 0], ["Sc", "3b", 0, 0, 0.5], ["Ni", "6c", 0, 0, 0.2098]]}}, "values": {"formation_energy_eV_per_atom": -0.268, "energy_above_hull_meV_per_atom": 112, "cohesive_energy_eV_per_atom": 4.58, "band_gap_eV": 0.0, "states_at_fermi_level_per_eV_per_atom": 0.79, "unenhanced_sommerfeld_coefficient_mJ_per_K2_per_mol_of_atoms": 1.87, "density_g_per_cm3": 6.23, "volume_Å3_per_atom": 20.07, "magnetic_order": "none", "dimensions_of_bonding": 3, "is_polar": false, "nearest_neighbours_Å": {"Sc–Ni": 2.62, "La–Ni": 2.96}, "neighbours": {"La": "8 Ni (2 at 2.96 and 6 at 3.12 Å) and 6 Sc at 3.49 Å", "Sc": "6 Ni at 2.62 Å and 6 La at 3.49 Å [distorted icosahedron]", "Ni": "3 Sc at 2.62 Å, 3 Ni at 2.80 Å and 4 La (1 at 2.96 and 3 at 3.12 Å)"}, "lowest_mixture_of_other_formulas": [{"formula": "ScNi2", "space_group": "Fd-3m", "share_of_atoms": 0.429, "formation_energy_eV_per_atom": -0.488, "structure_is_from": "the Materials Project"}, {"formula": "La7Ni3", "space_group": "P6_3mc", "share_of_atoms": 0.357, "formation_energy_eV_per_atom": -0.2, "structure_is_from": "the Materials Project"}, {"formula": "ScNi", "space_group": "Pm-3m", "share_of_atoms": 0.214, "formation_energy_eV_per_atom": -0.466, "structure_is_from": "the Materials Project"}], "energy_above_that_mixture_meV_per_atom": 112}, "notes_on_the_results": {"notes": ["No lower state came from starting with parallel or opposed spins."]}, "run_times": {"relaxation_and_ground_state": ["The learned potential PET-OMat, first guess at the structure, which DFT may not use (4 atoms): 11 s on 4 vCPUs (AMD EPYC).", "r²SCAN single point, 14 runs: from 7 s (4 atoms, 448 k-points, light settings) to 46 s (8 atoms, 224 k-points, spin-polarised, light settings) on 4 vCPUs (Intel Xeon), summing to 3.7 min.", "r²SCAN single point (8 atoms, 256 k-points, spin-polarised, light settings): 14 s on 16 vCPUs (Intel Xeon).", "r²SCAN relaxation (4 atoms, 675 k-points, 4 steps): 13 s on 4 vCPUs (Intel Xeon).", "r²SCAN relaxation (4 atoms, 2,700 k-points, 5 steps): 13 s on 16 vCPUs (Intel Xeon).", "r²SCAN single point with band energies (4 atoms, 675 k-points, bands at 292 k-points): 9 s on 4 vCPUs (AMD EPYC).", "Together these used 24 vCPU-minutes."]}}